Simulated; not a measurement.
{"formula": "ScInS3", "space_group": "Cmc2_1", "property": "Seebeck coefficient against doping and temperature", "of": {"carriers": "holes"}, "method": {"name": "Boltzmann equation at a constant relaxation time, on HSE06's bands with spin–orbit coupling, as our own script fitted them to its levels and r²SCAN's", "program": "The DFT code and BoltzTraP2 26.3.1", "known_error": "In our only tests with gaps over 1 eV in r²SCAN, on three oxides and TiCoSb, whose gaps reach 2.2 eV, it fell short of all 14 measured coefficients, typically by a third. Our checks add no k-points between the lines that a note describes, so a value can occasionally be off by several times what they show, above all where many bands cross near an edge, as in a supercell."}, "notes": ["Each mass is that of one parabolic band with as many holes and the same conductivity or Seebeck coefficient.", "The values without an axis are for grains of all orientations side by side.", "While one sign of carrier conducts, the coefficient depends on how the relaxation time changes with energy, and not on its length. The second set of values has scattering in proportion to the density of states, which in doped crystals missed measurements by more, nearly always falling short, and sometimes had the wrong sign.", "Doping only moves the Fermi level in the static crystal's bands, which is crude at 10²¹ per cm³. Phonon drag and polarons are left out, and whether the crystal can be so doped or so heated isn't calculated.", "The remaining notes are on the crystal's structure and ground state.", "The gap in r²SCAN+rVV10 is typically 20 to 30% too narrow, by our tests."], "caution": "Some of these results are doubtful; see the notes after them.", "values": {"net_doping_per_cm3": [1e+18, 1e+19, 1e+20, 1e+21], "seebeck_coefficient_microvolt_per_K": {"300 K": [473, 278, 107, 32], "600 K": [562, 365, 178, 66], "900 K": [621, 424, 234, 99]}, "seebeck_coefficient_with_scattering_by_density_of_states_microvolt_per_K": {"300 K": [427, 234, 73, -6], "600 K": [511, 314, 129, 0], "900 K": [559, 362, 170, 16]}, "seebeck_coefficient_by_axis_microvolt_per_K": {"a": {"300 K": [495, 299, 125, 46], "600 K": [591, 394, 206, 90], "900 K": [659, 461, 270, 130]}, "b": {"300 K": [465, 270, 98, 18], "600 K": [547, 350, 162, 41], "900 K": [598, 400, 209, 68]}, "c": {"300 K": [486, 291, 120, 38], "600 K": [582, 384, 197, 76], "900 K": [643, 446, 254, 110]}}, "conductivity_over_relaxation_time_1e18_per_ohm_m_s": {"300 K": [0.04, 0.4, 3.7, 25], "600 K": [0.036, 0.36, 3.4, 24], "900 K": [0.032, 0.32, 3.1, 23]}, "conductivity_over_relaxation_time_by_axis_1e18_per_ohm_m_s": {"a": {"300 K": [0.019, 0.19, 2.1, 23], "600 K": [0.021, 0.21, 2.2, 23], "900 K": [0.022, 0.22, 2.2, 22]}, "b": {"300 K": [0.082, 0.8, 7.0, 32], "600 K": [0.067, 0.66, 6.0, 30], "900 K": [0.054, 0.54, 5.0, 28]}, "c": {"300 K": [0.02, 0.2, 2.1, 20], "600 K": [0.021, 0.21, 2.1, 19], "900 K": [0.02, 0.2, 2.0, 18]}}, "fermi_level_below_the_valence_band_top_eV": {"300 K": [-0.08, -0.02, 0.08, 0.34], "600 K": [-0.21, -0.09, 0.05, 0.33], "900 K": [-0.37, -0.19, 0.0, 0.3]}, "conductivity_mass_in_electron_masses": {"300 K": [0.7, 0.7, 0.75, 1.1], "600 K": [0.78, 0.78, 0.82, 1.2], "900 K": [0.88, 0.88, 0.92, 1.2]}, "seebeck_mass_in_electron_masses": {"300 K": [0.85, 0.85, 0.84, 1.1], "600 K": [0.85, 0.85, 0.86, 1.1], "900 K": [0.9, 0.9, 0.92, 1.2]}, "highest_power_factor_over_relaxation_time_1e10_W_per_m_K2_s": {"300 K": 4.5, "600 K": 11, "900 K": 22}, "doping_at_that_power_factor_per_cm3": {"300 K": 6e+19, "600 K": 2e+20, "900 K": 1e+21}, "seebeck_coefficient_at_that_power_factor_microvolt_per_K": {"300 K": 145, "600 K": 146, "900 K": 99}, "with_a_coefficient_of_at_least_100_microvolt_per_K": {"highest_power_factor_over_relaxation_time_1e10_W_per_m_K2_s": {"900 K": 22}, "doping_at_that_power_factor_per_cm3": {"900 K": 1e+21}, "seebeck_coefficient_at_that_power_factor_microvolt_per_K": {"900 K": 101}}, "gap_of_these_bands_eV": 2.67}, "structure": {"cell": {"a": 3.87, "b": 19.009, "c": 6.332}, "sites": [["Sc", "4a", 0, 0.1698, 0], ["In", "4a", 0, 0.3897, 0.0615], ["S", "4a", 0, 0.0602, 0.7466], ["S", "4a", 0, 0.2738, 0.2669], ["S", "4a", 0, 0.3924, 0.682]], "relaxed_in": "r²SCAN+rVV10", "starting_structure": "a calculated one from the Alexandria database"}, "ground_state": {"method": "r²SCAN+rVV10", "program": "dft", "energy_above_hull_meV_per_atom": 52, "magnetic_order": "none"}, "notes_on_the_results": {"notes": ["The bands are r²SCAN's, corrected by a fit to HSE06's own levels at 42 k-points. Near the edges the fit misses a point that is left out of it by about 3 meV, on average.", "The bands have a gap of 2.67 eV, against a gap of 1.99 eV in r²SCAN with spin–orbit coupling.", "Within 0.3 eV of their top, the valence bands have maxima at Γ (one valley).", "The sums count the calculated bands' states within 1.2 eV of the band edges, with BoltzTraP2's limit on the Fermi function's argument (fd._FD_XMAX) set to 60. For the second set, our script finds the mean squared velocity at each energy in bins of 0.005 meV, on up to eight randomly shifted k-meshes.", "BoltzTraP2 interpolated the bands from 456 k-points that symmetry leaves distinct, and misses further points near the edges by about 1 meV. The crystal's lattice planes lie up to 9.5 Å apart, so each k-point near a band edge was put on a line of 16 across the zone, at right angles to those planes. As a check, the sums were repeated with lines of half as many, and with a Fourier series that is smoother from one line to the next, each time with other random shifts. That changes the given tables of Seebeck coefficients and conductivities by 2% or less, with a coefficient's size taken as at least 86 μV/K and at most 500.", "The highest power factor is sought among the dopings of 10¹⁷ to 10²¹ per cm³ that give the coefficient the carriers' own sign, and leave the Fermi level within 0.5 eV of the gap. At 900 K it is still rising at one of those limits. At 900 K its coefficient is under 100 μV/K in size, so the carriers' own conduction of heat would leave a poor thermoelectric."]}, "run_times": {"this_property": ["r²SCAN single point, 2 runs (10 atoms): 6 s (36 k-points) and 12 s (200 k-points) on 4 vCPUs (AMD EPYC).", "r²SCAN single point with band energies, 2 runs (10 atoms, 36 k-points): 6 s (bands at 14 k-points) and 23 s (bands at 62 k-points) on 4 vCPUs (AMD EPYC).", "r²SCAN+SOC single point with band energies, 7 runs (10 atoms, 36 k-points): from 12 s (bands at 12 k-points) to 84 s (bands at 127 k-points) on 16 vCPUs, summing to 4.4 min.", "Gaussian-process model of a hybrid's correction to the bands, 3 runs: 1 to 2 s each on 4 vCPUs (AMD EPYC), summing to 5 s.", "HSE06+SOC single point with band energies, 2 runs (10 atoms, 36 k-points, light settings): 5.1 min (bands at 12 k-points) and 5.2 min (bands at 18 k-points) on 16 vCPUs (AMD EPYC).", "BoltzTraP2, band interpolation and Boltzmann transport, 3 runs (10 atoms, 24 bands): from 33 s (334 irreducible k-points) to 41 s (456 irreducible k-points) on 4 vCPUs (AMD EPYC), summing to 1.9 min.", "BoltzTraP2, band interpolation and search for valleys (10 atoms, 24 bands, 208 irreducible k-points): 5 s on 4 vCPUs (AMD EPYC).", "Together these used 4.1 vCPU-hours."]}}